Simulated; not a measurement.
{"formula": "Fr2RbBiCl6", "space_group": "P2_1/c", "property": "orbital make-up of the electronic states", "method": {"name": "r²SCAN+rVV10, with Löwdin's projections of the states", "program": "our DFT code", "known_error": "In our tests on 61 crystals, our DFT code and VASP agreed within 0.05 eV on a centre and 1 point on a share nine times in ten, but another choice of orbitals often changes a share by 10 to 60% of itself, and typically moves a centre by 0.1 eV, or by 0.3 for an early metal's d and 0.7 for a metal's p."}, "notes": ["Our DFT code projects the states on free atoms' orbitals, made orthogonal by Löwdin's method, and our own script averages over energy, so counts and shares are approximate.", "A shell's centre is the mean energy of the middle 80% of its filled states, over all its element's atoms, and its marks are the means around their 10% and 90% points. Its count includes its share of the bonds, so a formally empty shell has one too.", "Energies are from the valence-band top, and states are counted down to −17 eV. A shell may have gaps between its marks, so its centre is a mean and needn't be a level. Weight in a distant band can pull a mark far out, and the centre too.", "The shares of the highest filled and the lowest empty state are means over any states that are degenerate with them. Those within 0.3 eV can differ, since a flatter band nearby can outweigh that state.", "The rest of the states lies in shells that aren't named, such as most elements' outer s, or in no orbital, as between the atoms. Most metals' empty p shells aren't projected on, so their neighbours' counts and shares take in part of that weight.", "These states are calculated without spin–orbit coupling, which would split Bi 6p and Rb 4p.", "The remaining notes are on the crystal's structure and ground state.", "Nearly all the compounds of Fr from which the hull is built are copies of like elements' compounds, so a missing competing phase is likelier than usual.", "Without spin–orbit coupling, the gap in r²SCAN+rVV10 of a compound of Pb, Bi or Po can be far wider than the real one, as it is in PbTe and Bi₂Te₃.", "With spin–orbit coupling a gap in r²SCAN+rVV10 is usually too narrow, so it needn't be nearer the real one than the gap without."], "structure": {"cell": {"a": 7.75, "b": 8.295, "c": 13.899, "beta": 124.14}, "sites": [["Fr", "4e", 0.2731, 0.0636, 0.7516], ["Rb", "2a", 0, 0, 0], ["Bi", "2d", 0.5, 0, 0.5], ["Cl", "4e", 0.2038, 0.0122, 0.2686], ["Cl", "4e", 0.241, 0.6754, 0.0322], ["Cl", "4e", 0.3609, 0.2206, 0.035]], "relaxed_in": "r²SCAN+rVV10", "starting_structure": "a guess, made by putting other elements into another crystal's structure, with its cell estimated from like compounds, by learned potentials and a fit to DFT's volumes"}, "values": {"filled_shells": {"Rb 4p": {"electrons_per_atom": 6.0, "centre_eV": -8.82, "lower_mark_eV": -9.0, "upper_mark_eV": -8.7}, "Bi 6s": {"electrons_per_atom": 2.0, "centre_eV": -8.59, "lower_mark_eV": -12.8, "upper_mark_eV": -0.9}, "Bi 6p": {"electrons_per_atom": 1.8, "centre_eV": null, "lower_mark_eV": null, "upper_mark_eV": -2.9}, "Cl 3p": {"electrons_per_atom": 5.6, "centre_eV": -1.37, "lower_mark_eV": -2.9, "upper_mark_eV": -0.7}}, "shares_within_0.3_eV_of_the_valence_band_top_percent": {"Cl 3p": 82, "Bi 6s": 16, "the rest": 2}, "shares_within_0.3_eV_of_the_conduction_band_bottom_percent": {"Bi 6p": 59, "Cl 3p": 20, "the rest": 21}, "shares_of_the_highest_filled_state_percent": {"Cl 3p": 82, "Bi 6s": 16, "the rest": 2}, "shares_of_the_lowest_empty_state_percent": {"Bi 6p": 57, "Cl 3p": 17, "the rest": 26}}, "ground_state": {"method": "r²SCAN+rVV10", "program": "our DFT code", "energy_above_hull_meV_per_atom": 13, "magnetic_order": "none"}, "notes_on_the_results": {"notes": ["Part of Bi 6p lies far down, among the s bands, which pull its lower mark down to −13.8 eV, and can pull its centre too, which comes out at −4.45 eV, so neither is given as a value.", "The highest energy at which Rb 4p holds most of the states is −8.55 eV, and the next band begins 3.05 eV above that."]}, "run_times": {"this_property": ["Our DFT code, r²SCAN+rVV10 single point with density of states (20 atoms, 36 k-points, 245-point k-mesh for the density of states): 90 s on 16 vCPUs (Intel Xeon)."]}}